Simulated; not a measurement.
{"formula": "K3Y3TiSe8", "space_group": "R-3m", "property": "spin–orbit splittings at the band edges", "method": {"name": "r²SCAN with spin–orbit coupling", "program": "dft", "known_error": "In our tests on 11 semiconductors with no atom heavier than tellurium, r²SCAN's split-off energies were typically 5% under the measured ones (in Carrier and Wei, arXiv:cond-mat/0403409), while its gaps are usually too narrow, and its spin splittings have had only one test against measurement (Sakano et al., arXiv:1205.3005)."}, "notes": ["The bands, and so the gap, were made self-consistent with spin–orbit coupling, with no atom moved.", "The crystal has an inversion, which with time reversal keeps every level twofold, so no band's spins are split.", "The remaining notes are on the crystal's structure and ground state.", "The gap in r²SCAN+rVV10 is typically 20 to 30% too narrow, by our tests."], "caution": "Some of these results are doubtful; see the notes after them.", "values": {"r²SCAN_gap_without_the_coupling_eV": 1.14, "r²SCAN_gap_with_the_coupling_eV": 1.0, "valence_top_at": "Γ", "conduction_bottom_at": "Γ", "valence_spin_splitting_meV": 0, "valence_spin_splitting_coefficient_α_eV_Å": 0, "conduction_spin_splitting_meV": 0, "conduction_spin_splitting_coefficient_α_eV_Å": 0}, "structure": {"cell": {"a": 8.102, "c": 23.09}, "sites": [["K", "9d", 0.5, 0, 0.5], ["Y", "9e", 0.5, 0, 0], ["Ti", "3a", 0, 0, 0], ["Se", "6c", 0, 0, 0.2637], ["Se", "18h", 0.154, 0.846, 0.065]], "relaxed_in": "r²SCAN+rVV10", "starting_structure": "a calculated one from the Alexandria database"}, "ground_state": {"method": "r²SCAN+rVV10", "program": "dft", "energy_above_hull_meV_per_atom": 49, "magnetic_order": "none"}, "notes_on_the_results": {"notes": ["Without the coupling, the valence edge at Γ has three levels within 473 meV. With it, the second pair of levels there lies 204 meV lower than the first, and the third 694 meV lower. The closest fit to one threefold level has a split-off energy of 399 meV. That doesn't count as a value, since levels so far apart may be unrelated, and fit by chance.", "Without the coupling, the conduction edge at Γ has three levels within 76 meV. With it, the second pair of levels there lies 68 meV higher than the first, and the third 90 meV higher. The closest fit to one threefold level has a split-off energy of 29 meV. That doesn't count as a value, since unrelated levels can fit so small an energy by chance."]}, "run_times": {"this_property": ["r²SCAN single point, 2 runs (15 atoms): 6 s (25 k-points) and 9 s (108 k-points) on 4 vCPUs (AMD EPYC).", "r²SCAN single point with band energies (15 atoms, 25 k-points, bands at 35 k-points): 12 s on 16 vCPUs (Intel Xeon).", "r²SCAN single point with band energies (15 atoms, 25 k-points, bands at 3 k-points): 6 s on 4 vCPUs (AMD EPYC).", "r²SCAN+SOC single point with band energies (15 atoms, 25 k-points, with a search for the band edges over many further k-points): 11 s on 16 vCPUs (AMD EPYC).", "Together these used 7.5 vCPU-minutes."]}}